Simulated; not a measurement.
{"formula": "Cd5Ga2Se8", "space_group": "I-4m2", "property": "relaxed structure and formation energy", "method": {"name": "r²SCAN+rVV10", "program": "dft"}, "notes": ["A learned potential took the relaxation's first steps, and DFT finished it. No distortion of lower symmetry was looked for, except any that an order of spins or orbitals brings, so the crystal may be unstable against one.", "The hull is built from a list of measured and predicted phases of these elements, in the same method. Most of those were relaxed by a learned potential and then loosely by DFT, which in a few left the potential's cell as it was.", "A label such as Cd1 counts that element's sites, in the structure's order.", "The formation energy is relative to hcp Cd, α-Ga and trigonal Se.", "Our list of phases has no other structure of this formula, so none was compared.", "The gap in r²SCAN+rVV10 is typically 20 to 30% too narrow, by our tests."], "structure": {"cell": {"a": 8.396, "c": 11.459}, "sites": [["Cd", "2a", 0, 0, 0], ["Cd", "8h", 0.2337, 0.7337, 0.25], ["Ga", "4f", 0, 0.5, 0.008], ["Se", "8i", 0.2449, 0, 0.6004], ["Se", "8i", 0.2652, 0, 0.1229]], "relaxed_in": "r²SCAN+rVV10", "before_relaxation": {"source": "a calculated one, made by putting other elements into a structure from the Materials Project or the Crystallography Open Database and relaxing it with the learned potential PET-OMat", "space_group": "I-4m2", "cell": {"a": 8.543, "c": 11.725}, "sites": [["Cd", "2a", 0, 0, 0], ["Cd", "8h", 0.2345, 0.7345, 0.25], ["Ga", "4f", 0, 0.5, 0.0085], ["Se", "8i", 0.247, 0, 0.6022], ["Se", "8i", 0.2649, 0, 0.1224]]}}, "values": {"formation_energy_eV_per_atom": -0.705, "energy_above_hull_meV_per_atom": 25, "cohesive_energy_eV_per_atom": 2.99, "band_gap_eV": 1.28, "gap_is_direct": true, "least_direct_gap_eV": 1.28, "density_g_per_cm3": 5.48, "volume_Å3_per_atom": 26.92, "magnetic_order": "none", "dimensions_of_bonding": 3, "is_polar": false, "nearest_neighbours_Å": {"Ga–Se": 2.39, "Cd–Se": 2.61}, "neighbours": {"Cd1": "4 Se at 2.63 Å [CdSe₄ tetrahedron, angles 107 to 115°]", "Cd2": "4 Se (2 at 2.61 and 2 at 2.68 Å) [CdSe₄ tetrahedron, angles 97 to 122°]", "Ga": "4 Se (2 at 2.39 and 2 at 2.48 Å) [GaSe₄ tetrahedron, angles 105 to 127°]", "Se1": "1 Ga at 2.39 Å and 2 Cd at 2.61 Å", "Se2": "1 Ga at 2.48 Å and 3 Cd (1 at 2.63 and 2 at 2.68 Å)"}, "shortest_distances_of_other_pairs_Å": {"Cd–Ga": 3.92, "Cd–Cd": 3.92}, "lowest_mixture_of_other_formulas": [{"formula": "CdSe", "space_group": "P6_3mc", "share_of_atoms": 0.533, "formation_energy_eV_per_atom": -0.726, "structure_is_from": "the Materials Project"}, {"formula": "CdGa2Se4", "space_group": "I-4", "share_of_atoms": 0.467, "formation_energy_eV_per_atom": -0.733, "structure_is_from": "the Materials Project"}], "energy_above_that_mixture_meV_per_atom": 25}, "notes_on_the_results": {"notes": ["Through its 4 Se, Cd1 shares corners with 8 Cd (Cd–Se–Cd 102°) and 4 Ga. Through its 4 Se, Cd2 shares corners with 6 Cd (Cd–Se–Cd 97 to 113°) and 4 Ga. Through its 4 Se, Ga shares corners with 10 Cd.", "No moments survive from a start with parallel spins.", "The band gap is direct, at Γ."], "on_the_method": {"known_error": "On compounds with a large volume per atom in our tests, it missed measured formation enthalpies by 0.06 eV per atom and volumes by 1.7% on average. Its competing phases and elements may have used any of our builds. Put on one zero, their energies agreed within 0.13 meV per atom in nine of ten, but about one magnetic run in fifty ended in another state."}}, "run_times": {"relaxation_and_ground_state": ["The learned potential PET-MAD, first guess at the structure, which DFT may not use (15 atoms): 12 s on 4 vCPUs (Intel Xeon).", "r²SCAN+rVV10 single point, 2 runs (15 atoms): 11 s (3×3×3 k-mesh, spin-polarised) and 15 s (5×5×5 k-mesh) on 4 vCPUs (AMD EPYC).", "r²SCAN+rVV10 relaxation (15 atoms, 3×3×3 k-mesh, 7 steps): 13 s on 4 vCPUs (AMD EPYC).", "r²SCAN+rVV10 single point with band energies (15 atoms, 3×3×3 k-mesh, bands at 37 k-points): 8 s on 16 vCPUs (AMD EPYC).", "r²SCAN+rVV10 single point with band energies (15 atoms, 3×3×3 k-mesh, bands at 3 k-points): 7 s on 4 vCPUs (AMD EPYC).", "Together these used 6.0 vCPU-minutes."]}}